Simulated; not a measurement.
{"formula": "ThIr5", "space_group": "P6/mmm", "property": "Bader charges", "method": {"name": "r²SCAN, with Bader's analysis of the density", "program": "our DFT code", "known_error": "In our tests on over 100 crystals, our DFT code's and VASP's mean charges of an element differed by 0.01 e in the median, and by about 0.3 e at most, in perchlorates, where our DFT code's match a calculation with all the electrons."}, "notes": ["Sites are numbered by element in the order of the structure's list, and are given only where an element's atoms differ by 0.05 e or more.", "A Bader charge is not an oxidation state: in a salt it's usually smaller, and in an alloy it also counts how the atoms share the space.", "Our own script averages the atoms' charges, and gives any maximum of the density on a bond between two like atoms of a non-metal or metalloid to those atoms.", "Electrons between the atoms, as in an electride, count as an atom's unless the density has a maximum there.", "The values leave out spin–orbit coupling."], "structure": {"cell": {"a": 5.298, "c": 4.349}, "sites": [["Th", "1a", 0, 0, 0], ["Ir", "2c", "1/3", "2/3", 0], ["Ir", "3g", 0.5, 0, 0.5]], "relaxed_in": "r²SCAN", "starting_structure": "a measured one from the Crystallography Open Database"}, "values": {"mean_charges_e": {"Th": 2.07, "Ir": -0.41}, "charges_of_unlike_sites_e": {"Ir1": -0.45, "Ir2": -0.39}, "mean_basin_volumes_Å3": {"Th": 19.7, "Ir": 17.2}}, "ground_state": {"method": "r²SCAN", "program": "our DFT code", "energy_above_hull_meV_per_atom": 30, "magnetic_order": "none"}, "run_times": {"this_property": ["Our DFT code, r²SCAN single point with Bader charges (6 atoms, 1,200 k-points): 20 s on 4 vCPUs (AMD EPYC)."]}}